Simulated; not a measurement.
{"formula": "TaNiB2", "space_group": "Pnma", "property": "shifts of the vibrations at Γ with pressure", "method": {"name": "harmonic modes at Γ, from force constants by perturbation theory in r²SCAN, in cells with 2% less and more volume, with the shape and atoms relaxed", "program": "The DFT code, with our own scripts for the modes and their slopes", "known_error": "In our only test on a metal, Sb, the slope was nearly twice the measured one, while in 14 insulators without moments, half of 62 measured slopes, all under 10 cm⁻¹ per GPa, were met within 0.4."}, "notes": ["A Grüneisen parameter is −d ln ν/d ln V, and a slope is that times the frequency over the bulk modulus, both at zero pressure and 0 K.", "In our tests, two codes' Grüneisen parameters differed by up to 0.15 for lines above 170 cm⁻¹, and mostly by up to 0.4 for those from 90 to 150, and none under 90 was compared. For a line near 90 cm⁻¹ that pressure softens fast, they were −5.9 and −4.4.", "In our tests on 20 non-magnetic metals in r²SCAN, 1.5 times the k-points along each axis changed the highest line's Grüneisen parameter by 3% or less in 18, and by 10 and 14% in the other two.", "The k-points can move a metal's low modes far: in our tests a denser mesh raised one by half in one metal, and made a large imaginary one real in another.", "The values leave out spin–orbit coupling."], "caution": "Some of these results are doubtful; see the notes after them.", "values": {"highest_mode_slope_cm-1_per_GPa": 4.0, "highest_mode_gruneisen_parameter": 1.57, "least_gruneisen_parameter_of_modes_from_50_cm-1": 1.32, "modes": [{"frequency_cm-1": 113, "symmetry": "B1u", "allowed_in": "infrared", "gruneisen_parameter": 2.0, "slope_cm-1_per_GPa": 0.8, "kinetic_energy_and_motion": "Ta 92%"}, {"frequency_cm-1": 114, "symmetry": "Ag", "allowed_in": "Raman", "gruneisen_parameter": 1.9, "slope_cm-1_per_GPa": 0.7, "kinetic_energy_and_motion": "Ta 81%, Ni 15%"}, {"frequency_cm-1": 132, "symmetry": "Au", "allowed_in": "neither Raman nor infrared", "gruneisen_parameter": 1.9, "slope_cm-1_per_GPa": 0.8, "kinetic_energy_and_motion": "Ta 98%"}, {"frequency_cm-1": 138, "symmetry": "B2g", "allowed_in": "Raman", "gruneisen_parameter": 1.9, "slope_cm-1_per_GPa": 0.9, "kinetic_energy_and_motion": "Ta 96%"}, {"frequency_cm-1": 144, "symmetry": "B3u", "allowed_in": "infrared", "gruneisen_parameter": 2.2, "slope_cm-1_per_GPa": 1.1, "kinetic_energy_and_motion": "Ta 92%"}, {"frequency_cm-1": 145, "symmetry": "B1g", "allowed_in": "Raman", "gruneisen_parameter": 1.7, "slope_cm-1_per_GPa": 0.8, "kinetic_energy_and_motion": "Ta 95%"}, {"frequency_cm-1": 156, "symmetry": "Ag", "allowed_in": "Raman", "gruneisen_parameter": 1.4, "slope_cm-1_per_GPa": 0.7, "kinetic_energy_and_motion": "Ta 96%"}, {"frequency_cm-1": 157, "symmetry": "B3g", "allowed_in": "Raman", "gruneisen_parameter": 1.8, "slope_cm-1_per_GPa": 0.9, "kinetic_energy_and_motion": "Ta 97%"}, {"frequency_cm-1": 178, "symmetry": "B2g", "allowed_in": "Raman", "gruneisen_parameter": 1.86, "slope_cm-1_per_GPa": 1.1, "kinetic_energy_and_motion": "Ta 97%"}, {"frequency_cm-1": 189, "symmetry": "Au", "allowed_in": "neither Raman nor infrared", "gruneisen_parameter": 1.59, "slope_cm-1_per_GPa": 1.0, "kinetic_energy_and_motion": "Ni 97%"}, {"frequency_cm-1": 197, "symmetry": "B2u", "allowed_in": "infrared", "gruneisen_parameter": 1.86, "slope_cm-1_per_GPa": 1.2, "kinetic_energy_and_motion": "Ni 74%, Ta 26%"}, {"frequency_cm-1": 210, "symmetry": "B1u", "allowed_in": "infrared", "gruneisen_parameter": 1.76, "slope_cm-1_per_GPa": 1.2, "kinetic_energy_and_motion": "Ni 71%, Ta 26%"}, {"frequency_cm-1": 212, "symmetry": "B3u", "allowed_in": "infrared", "gruneisen_parameter": 1.93, "slope_cm-1_per_GPa": 1.4, "kinetic_energy_and_motion": "Ni 77%, Ta 18%"}, {"frequency_cm-1": 236, "symmetry": "Ag", "allowed_in": "Raman", "gruneisen_parameter": 2.04, "slope_cm-1_per_GPa": 1.6, "kinetic_energy_and_motion": "Ni 78%, Ta 18%"}, {"frequency_cm-1": 248, "symmetry": "B1g", "allowed_in": "Raman", "gruneisen_parameter": 1.99, "slope_cm-1_per_GPa": 1.6, "kinetic_energy_and_motion": "Ni 95%"}, {"frequency_cm-1": 251, "symmetry": "B3g", "allowed_in": "Raman", "gruneisen_parameter": 1.89, "slope_cm-1_per_GPa": 1.6, "kinetic_energy_and_motion": "Ni 97%"}, {"frequency_cm-1": 253, "symmetry": "B3u", "allowed_in": "infrared", "gruneisen_parameter": 1.76, "slope_cm-1_per_GPa": 1.5, "kinetic_energy_and_motion": "Ni 79%, Ta 19%"}, {"frequency_cm-1": 259, "symmetry": "B1u", "allowed_in": "infrared", "gruneisen_parameter": 1.97, "slope_cm-1_per_GPa": 1.7, "kinetic_energy_and_motion": "Ni 86%"}, {"frequency_cm-1": 261, "symmetry": "B2g", "allowed_in": "Raman", "gruneisen_parameter": 1.87, "slope_cm-1_per_GPa": 1.6, "kinetic_energy_and_motion": "Ni 94%"}, {"frequency_cm-1": 303, "symmetry": "Ag", "allowed_in": "Raman", "gruneisen_parameter": 1.71, "slope_cm-1_per_GPa": 1.7, "kinetic_energy_and_motion": "Ni 93%"}, {"frequency_cm-1": 311, "symmetry": "B2g", "allowed_in": "Raman", "gruneisen_parameter": 1.73, "slope_cm-1_per_GPa": 1.8, "kinetic_energy_and_motion": "Ni 96%"}, {"frequency_cm-1": 428, "symmetry": "Au", "allowed_in": "neither Raman nor infrared", "gruneisen_parameter": 1.6, "slope_cm-1_per_GPa": 2.3, "kinetic_energy_and_motion": "B 97%"}, {"frequency_cm-1": 437, "symmetry": "B1g", "allowed_in": "Raman", "gruneisen_parameter": 1.54, "slope_cm-1_per_GPa": 2.2, "kinetic_energy_and_motion": "B 98%"}, {"frequency_cm-1": 442, "symmetry": "B2u", "allowed_in": "infrared", "gruneisen_parameter": 1.57, "slope_cm-1_per_GPa": 2.3, "kinetic_energy_and_motion": "B 92%"}, {"frequency_cm-1": 444, "symmetry": "B3g", "allowed_in": "Raman", "gruneisen_parameter": 1.52, "slope_cm-1_per_GPa": 2.2, "kinetic_energy_and_motion": "B 99%"}, {"frequency_cm-1": 494, "symmetry": "B1u", "allowed_in": "infrared", "gruneisen_parameter": 1.89, "slope_cm-1_per_GPa": 3.1, "kinetic_energy_and_motion": "B 90%"}, {"frequency_cm-1": 506, "symmetry": "Ag", "allowed_in": "Raman", "gruneisen_parameter": 1.86, "slope_cm-1_per_GPa": 3.1, "kinetic_energy_and_motion": "B 92%"}, {"frequency_cm-1": 524, "symmetry": "B3u", "allowed_in": "infrared", "gruneisen_parameter": 1.68, "slope_cm-1_per_GPa": 2.9, "kinetic_energy_and_motion": "B 98%"}, {"frequency_cm-1": 548, "symmetry": "B2g", "allowed_in": "Raman", "gruneisen_parameter": 1.51, "slope_cm-1_per_GPa": 2.8, "kinetic_energy_and_motion": "B 99%"}, {"frequency_cm-1": 550, "symmetry": "B2g", "allowed_in": "Raman", "gruneisen_parameter": 1.65, "slope_cm-1_per_GPa": 3.0, "kinetic_energy_and_motion": "B 99%"}, {"frequency_cm-1": 555, "symmetry": "Ag", "allowed_in": "Raman", "gruneisen_parameter": 1.5, "slope_cm-1_per_GPa": 2.8, "kinetic_energy_and_motion": "B 99%"}, {"frequency_cm-1": 559, "symmetry": "B3u", "allowed_in": "infrared", "gruneisen_parameter": 1.62, "slope_cm-1_per_GPa": 3.0, "kinetic_energy_and_motion": "B 93%"}, {"frequency_cm-1": 560, "symmetry": "B1u", "allowed_in": "infrared", "gruneisen_parameter": 1.63, "slope_cm-1_per_GPa": 3.0, "kinetic_energy_and_motion": "B 94%"}, {"frequency_cm-1": 589, "symmetry": "Ag", "allowed_in": "Raman", "gruneisen_parameter": 1.58, "slope_cm-1_per_GPa": 3.1, "kinetic_energy_and_motion": "B 95%"}, {"frequency_cm-1": 596, "symmetry": "B2g", "allowed_in": "Raman", "gruneisen_parameter": 1.5, "slope_cm-1_per_GPa": 3.0, "kinetic_energy_and_motion": "B 98%"}, {"frequency_cm-1": 598, "symmetry": "B3u", "allowed_in": "infrared", "gruneisen_parameter": 1.45, "slope_cm-1_per_GPa": 2.9, "kinetic_energy_and_motion": "B 97%"}, {"frequency_cm-1": 633, "symmetry": "B1u", "allowed_in": "infrared", "gruneisen_parameter": 1.32, "slope_cm-1_per_GPa": 2.8, "kinetic_energy_and_motion": "B 98%"}, {"frequency_cm-1": 710, "symmetry": "B3u", "allowed_in": "infrared", "gruneisen_parameter": 1.48, "slope_cm-1_per_GPa": 3.5, "kinetic_energy_and_motion": "B 97%"}, {"frequency_cm-1": 723, "symmetry": "B1u", "allowed_in": "infrared", "gruneisen_parameter": 1.41, "slope_cm-1_per_GPa": 3.4, "kinetic_energy_and_motion": "B 99%"}, {"frequency_cm-1": 728, "symmetry": "B2g", "allowed_in": "Raman", "gruneisen_parameter": 1.44, "slope_cm-1_per_GPa": 3.5, "kinetic_energy_and_motion": "B 98%"}, {"frequency_cm-1": 731, "symmetry": "Ag", "allowed_in": "Raman", "gruneisen_parameter": 1.44, "slope_cm-1_per_GPa": 3.5, "kinetic_energy_and_motion": "B 97%"}, {"frequency_cm-1": 747, "symmetry": "B3g", "allowed_in": "Raman", "gruneisen_parameter": 1.6, "slope_cm-1_per_GPa": 4.0, "kinetic_energy_and_motion": "B 100%; stretches B–B"}, {"frequency_cm-1": 756, "symmetry": "Au", "allowed_in": "neither Raman nor infrared", "gruneisen_parameter": 1.57, "slope_cm-1_per_GPa": 3.9, "kinetic_energy_and_motion": "B 100%; stretches B–B"}, {"frequency_cm-1": 757, "symmetry": "B2u", "allowed_in": "infrared", "gruneisen_parameter": 1.57, "slope_cm-1_per_GPa": 4.0, "kinetic_energy_and_motion": "B 100%; stretches B–B"}, {"frequency_cm-1": 757, "symmetry": "B1g", "allowed_in": "Raman", "gruneisen_parameter": 1.57, "slope_cm-1_per_GPa": 4.0, "kinetic_energy_and_motion": "B 100%; stretches B–B"}], "bulk_modulus_GPa": 301, "percent_change_of_axes_for_1_percent_of_volume": {"a": 0.36, "b": 0.31, "c": 0.33}}, "structure": {"cell": {"a": 5.992, "b": 3.108, "c": 8.132}, "sites": [["Ta", "4c", 0.133, 0.25, 0.1327], ["Ni", "4c", 0.0005, 0.25, 0.6159], ["B", "4c", 0.1715, 0.25, 0.8318], ["B", "4c", 0.241, 0.25, 0.4243]], "relaxed_in": "r²SCAN", "starting_structure": "a measured one from the Crystallography Open Database"}, "ground_state": {"method": "r²SCAN", "program": "dft", "energy_above_hull_meV_per_atom": 0, "magnetic_order": "none"}, "notes_on_the_results": {"notes": ["If it's really a metal, free electrons largely hide the infrared lines.", "A separate calculation of its harmonic spectrum, by frozen waves, found no imaginary mode at its own wavevectors."]}, "run_times": {"this_property": ["r²SCAN relaxation in a fixed cell, 6 runs (16 atoms, 576 k-points): from 12 s (3 steps) to 22 s (4 steps) on 16 vCPUs (AMD EPYC), summing to 87 s.", "r²SCAN DFPT Γ-point phonons with their ground state, 3 runs (16 atoms, 576 k-points): 22 to 27 min each on 16 vCPUs (AMD EPYC), summing to 74 min.", "Together these used 20 vCPU-hours."]}}